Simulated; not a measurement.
{"formula": "ZnP2S6", "space_group": "C2/c", "property": "band gap", "method": {"name": "HSE06, without phonons or spin–orbit coupling, but for the values that name the coupling", "program": "dft", "known_error": "In our tests on 150 semiconductors to which it gave 1 to 4 eV, HSE06 missed the measured gap by 0.3 eV on average, and was up to about 1 eV too narrow in ionic ones."}, "notes": ["Coordinates of k are in the reciprocal axes of the conventional cell."], "structure": {"cell": {"a": 12.508, "b": 12.54, "c": 5.671, "beta": 116.63}, "sites": [["Zn", "4e", 0, 0.2132, 0.25], ["P", "8f", 0.219, 0.4152, 0.3005], ["S", "8f", 0.1067, 0.0864, 0.5923], ["S", "8f", 0.1299, 0.2854, 0.1034], ["S", "8f", 0.1515, 0.44, 0.5793]], "relaxed_in": "r²SCAN", "starting_structure": "a calculated one from the Alexandria database"}, "values": {"band_gap_eV": 3.05, "gap_type": "direct", "valence_top_at": "zone-boundary point k = (0, 1, 0)", "conduction_bottom_at": "zone-boundary point k = (0, 1, 0)", "least_direct_gap_eV": 3.05, "band_gap_with_spin_orbit_eV": 3.05}, "ground_state": {"method": "r²SCAN", "program": "dft", "energy_above_hull_meV_per_atom": 45, "band_gap_eV": 2.33, "magnetic_order": "none"}, "notes_on_the_results": {"notes": ["Spin–orbit coupling doesn't change the gap in r²SCAN on this structure, and so is taken not to change HSE06's."]}, "run_times": {"this_property": ["HSE06 single point with band energies (18 atoms, 24 k-points, bands at 3 k-points): 20 s on 16 vCPUs (AMD EPYC).", "r²SCAN+SOC single point with band energies (18 atoms, 24 k-points, with a search for the band edges over many further k-points): 18 s on 16 vCPUs (AMD EPYC).", "Together these used 10 vCPU-minutes.", "Of these, the runs added for a study of the band edges with spin–orbit coupling (methods run: r²SCAN+SOC) used 4.8 vCPU-minutes.", "A calculation may also rest on runs that weren't added for it."]}}